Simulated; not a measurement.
{"formula": "K4(H2P2O7)2·H2O", "space_group": "C2/c", "property": "point defect", "of": {"defect": "K vacancy", "site": ["K", "8f", 0.2232, 0.4079, 0.3711]}, "method": {"name": "r²SCAN supercell at one k-point, searched from several starting structures in PBEsol, corrected for its size, and set against HSE06's band edges", "program": "VASP 6.6.1, with our DFT code for the band edges and the permittivity, and pydefect 0.10.1 for the correction"}, "notes": ["The remaining notes are on the crystal's structure and ground state.", "The gap in r²SCAN is typically 20 to 30% too narrow, by our tests."], "caution": "Some of these results are doubtful; see the notes after them.", "values": {"stable_charges": null, "transition_levels": null, "formation_energy_with_fermi_level_at_valence_band_top_eV": null, "formation_energy_with_fermi_level_in_mid_gap_eV": null}, "structure": {"cell": {"a": 18.031, "b": 6.925, "c": 14.262, "beta": 121.07}, "sites": [["K", "8f", 0.0164, 0.2233, 0.3961], ["K", "8f", 0.2232, 0.4079, 0.3711], ["H", "8f", 0.0494, 0.4122, 0.7868], ["H", "8f", 0.0911, 0.2983, 0.65], ["H", "8f", 0.1461, 0.2398, 0.9665], ["P", "8f", 0.1409, 0.0937, 0.7846], ["P", "8f", 0.1697, 0.4456, 0.0939], ["O", "4e", 0, 0.5009, 0.25], ["O", "8f", 0.0828, 0.1565, 0.6608], ["O", "8f", 0.1112, 0.4856, 0.1377], ["O", "8f", 0.1142, 0.1009, 0.3003], ["O", "8f", 0.148, 0.2394, 0.0389], ["O", "8f", 0.1444, 0.2548, 0.8581], ["O", "8f", 0.1751, 0.4044, 0.5224], ["O", "8f", 0.2354, 0.0826, 0.7962]], "relaxed_in": "r²SCAN", "starting_structure": "a calculated one from the Materials Project"}, "ground_state": {"method": "r²SCAN", "program": "our DFT code", "energy_above_hull_meV_per_atom": 14, "magnetic_order": "none"}, "notes_on_the_results": {"notes": ["Charges from +1 to −1 were calculated, in a supercell of 116 atoms whose images lie 9.7 Å apart. There, at one mean-value k-point, away from Γ, VASP relaxed eight defect structures with PBEsol, and then, with r²SCAN, the best at each charge that the defect held. A relaxation stops, often at its first step in the second functional, once it is predicted to gain under 4 meV more in the first or 8 meV in the second, and that gain is counted. One that runs out of steps may have up to 50 meV left. The size correction (after Kumagai and Oba) uses a static permittivity of 5.0 to 5.6 by axis. Of two sites it is on the one that is lowest at a charge of −1, by 0.09 eV in PBEsol. Its other charges were started only there, and on another site its levels may differ.", "The band edges are HSE06's, by our DFT code, 7.1 eV apart. Aligned by the mean electrostatic potential, HSE06's valence-band top lies 0.83 eV below r²SCAN's, and its conduction-band bottom 0.28 eV above r²SCAN's, whose gap is 6.01 eV with the supercell's settings. Unless it is said below, a deep level stays put while those edges move, so its depth changes by that edge's shift.", "The defect's levels aren't settled, since at a charge of +1 a run didn't finish or didn't settle.", "The study goes on without counting those runs of the defect, so none of the numbers below is settled. As the Fermi level rises through the gap, the defect's charge goes from 0 to −1. (0/−1) lies 2.62 eV above the valence-band top and 4.49 eV below the conduction-band bottom: its hole traps itself on a pair of O that were 2.54 Å apart. That comes from the closed shell's own orbital, counted from the band edge, which avoids the self-interaction that spreads such a carrier. This level moves with that edge, so HSE06's shift is no part of its depth.", "At a charge of −1, its 7 nearest O (at first 2.69 to 3.04 Å away) move by up to 0.2 Å outwards and 0.1 Å inwards, and its 2 nearest H (at first 2.99 to 3.25 Å away) move by under 0.05 Å on average. At a charge of 0 the defect has the trapped hole. It is shared by two O, which close from 2.54 to 2.29 Å and hold 60% and 34% of its orbital. Another bond of 1.04 Å, between one H and one O, lengthens by 0.50 Å. Farther out, one H at 2.57 Å moves most, by 0.58 Å.", "Formation energy, not settled: 0.09 eV with the Fermi level in mid-gap (1.02 eV at the valence-band top and −3.47 eV at the conduction-band bottom), under the conditions of growth that favour the defect most, with a chemical potential, counted from the element at 0 K, of −3.77 eV for K, in equilibrium with O₂ gas at 1000 K and 1 bar, solid KPO₃ from the Materials Project, solid KH₂PO₄ from the Materials Project and solid K₃H₅P₄O₁₄ from the Materials Project. Under the conditions that favour it least, it costs 1.07 eV more. Where the energy is below zero, the defect would form until it had moved the Fermi level. These energies put the crystal 14 meV per atom above its competing phases of other formulas, which is within the functional's error, so it is taken as level with them, which narrows the chemical potentials' range or fixes them.", "At a charge of 0 the defect can capture an electron from the conduction-band bottom, which frees 4.49 eV. Its luminescence isn't settled, since its levels aren't, so these numbers are only for information. The atoms then move, by 3.9 amu^½ Å in mass-weighted distance, and give 1.81 eV to phonons, so the emission peaks at 2.68 eV. Of that relaxation, 0.42 eV is the correction for the cell's size, mostly for the ions' polarisation beyond it. The motion and its forces are only those within the cell. By the forces that set off that motion, the phonons' mean energy is 100 meV, and so the Huang–Rhys factor is 18. That makes the band 1.00 eV wide at half its height in the cold, and 1.02 eV at 300 K. The two states' parabolas cross 0.99 eV up, which is the classical barrier to capture without light. Any error in HSE06's gap passes into these energies.", "At a charge of +1 at least one starting structure didn't settle, or rearranged the whole cell, and is left out."], "on_the_method": {"known_error": "This sort of defect wasn't checked systematically, but donors' levels deeper than 0.1 eV were 0.4 eV from measured ones on average, and anion vacancies' 0.6 eV; formation energies were 0.5 eV off for Schottky and Frenkel pairs, nearly all in halides, and a like calculation of neutral oxygen vacancies was 0.8 eV off."}}, "run_times": {"this_property": ["Our DFT code, r²SCAN single point (58 atoms, 24 k-points): 20 s on 16 vCPUs (Intel Xeon).", "Our DFT code, HSE06 single point with band energies (58 atoms, 12 k-points, bands at 1 k-point): 8.8 min on 32 vCPUs (Intel Xeon).", "Our DFT code, r²SCAN single point with band energies (58 atoms, 30 k-points, bands at 4 k-points): 28 s on 16 vCPUs (Intel Xeon).", "Our DFT code, r²SCAN DFPT Γ-point phonons, permittivity and Born charges with their ground state (58 atoms, 24 k-points, further k-points of its own for the field's response): 7.4 min on 16 vCPUs (Intel Xeon).", "pydefect, finite-size charge corrections, 17 runs: 2 to 4 s each on 4 vCPUs, summing to 45 s.", "Its runs, timed or not, include those on the perfect crystal, and any on an element, but not those behind its hull of competing phases."]}}